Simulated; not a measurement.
{"formula": "ZnMn3O7·3H2O", "space_group": "R-3", "property": "infrared spectrum", "method": {"name": "r²SCAN+U+rVV10 (U = 1.7 eV on Mn), from the harmonic vibrations at Γ and the Born charges, with those charges from Berry phases, and with the electronic permittivity in HSE06", "program": "dft", "known_error": "In our tests of r²SCAN on 200 measured infrared and Raman lines of 41 crystals, half of the frequencies were within 1.6% and nine in ten within 7%, soft ones worst, but no intensity was compared with a measurement; none of those tests was on a magnet."}, "notes": ["In our tests HSE06's electronic permittivity was 5% below the measured one in MnO, and 7 to 25% below PBEsol+U's in four oxides.", "By symmetry, the optical modes are 20Ag + 20Eg, seen in Raman spectra alone; and 19Au + 19Eu, seen in infrared spectra alone.", "Only a few kinds of bond are examined in naming a mode's motion, so it may also stretch others.", "The lines are at their harmonic, transverse frequencies. Stability away from Γ wasn't calculated. Intensities are areas, averaged over directions and for a mole of the formula as it's written. A relative one has the largest as 100, and is null where symmetry forbids the line. Brackets give the direction of the field that is absorbed. Only the main shares of the kinetic energy are given.", "Harmonic stretches of bonds to H lie several per cent above the real ones.", "The remaining notes are on the crystal's structure and ground state.", "In our tests on oxides, the gap in r²SCAN with a U missed measured ones by 0.5 eV on average, and was about as often too wide as too narrow.", "r²SCAN+U+rVV10 can choose the wrong magnetic order, or give one to a crystal that really has none."], "caution": "The crystal's structure or ground state is in some doubt; see the notes after the results.", "structure": {"cell": {"a": 7.527, "c": 20.405}, "sites": [["Zn", "6c", 0, 0, 0.1015], ["Mn", "18f", 0.0514, 0.2435, 0.666], ["O", "6c", 0, 0, 0.2871], ["O", "18f", 0.0445, 0.2389, 0.3812], ["O", "18f", 0.0544, 0.2595, 0.9488], ["O", "18f", 0.0647, 0.2493, 0.1649], ["H", "18f", 0.0221, 0.7121, 0.5215], ["H", "18f", 0.0032, 0.7739, 0.7925]], "relaxed_in": "r²SCAN+U+rVV10 (U = 1.7 eV on Mn)", "starting_structure": "a measured one from the Crystallography Open Database"}, "values": {"infrared_active_lines": 38, "strongest_line_cm-1": 460, "its_intensity_km_per_mol": 5108, "total_intensity_km_per_mol": 19139, "highest_polar_longitudinal_frequency_cm-1": 3590, "lines": [{"frequency_cm-1": 118, "symmetry": "Eu (⊥ c)", "relative_intensity": 0, "raman_active": false, "kinetic_energy": "O 58%, Mn 18%", "motion": "shifts H₂O groups"}, {"frequency_cm-1": 125, "symmetry": "Eg", "relative_intensity": null, "raman_active": true, "kinetic_energy": "Zn 50%, O 25%"}, {"frequency_cm-1": 130, "symmetry": "Ag", "relative_intensity": null, "raman_active": true, "kinetic_energy": "Zn 85%"}, {"frequency_cm-1": 139, "symmetry": "Au (∥ c)", "relative_intensity": 0, "raman_active": false, "kinetic_energy": "Zn 54%, O 28%"}, {"frequency_cm-1": 146, "symmetry": "Eg", "relative_intensity": null, "raman_active": true, "kinetic_energy": "O 49%, Zn 32%"}, {"frequency_cm-1": 156, "symmetry": "Eu (⊥ c)", "relative_intensity": 1, "raman_active": false, "kinetic_energy": "Zn 41%, O 35%, H 18%"}, {"frequency_cm-1": 172, "symmetry": "Ag", "relative_intensity": null, "raman_active": true, "kinetic_energy": "O 78%, H 17%", "motion": "shifts H₂O groups"}, {"frequency_cm-1": 172, "symmetry": "Au (∥ c)", "relative_intensity": 8, "raman_active": false, "kinetic_energy": "O 51%, Zn 22%, H 21%"}, {"frequency_cm-1": 197, "symmetry": "Eu (⊥ c)", "relative_intensity": 0, "raman_active": false, "kinetic_energy": "Mn 53%, O 38%"}, {"frequency_cm-1": 199, "symmetry": "Eg", "relative_intensity": null, "raman_active": true, "kinetic_energy": "O 56%, Mn 34%"}, {"frequency_cm-1": 200, "symmetry": "Ag", "relative_intensity": null, "raman_active": true, "kinetic_energy": "Mn 54%, O 41%"}, {"frequency_cm-1": 224, "symmetry": "Ag", "relative_intensity": null, "raman_active": true, "kinetic_energy": "O 61%, H 23%", "motion": "shifts H₂O groups"}, {"frequency_cm-1": 231, "symmetry": "Eg", "relative_intensity": null, "raman_active": true, "kinetic_energy": "O 52%, Mn 45%"}, {"frequency_cm-1": 246, "symmetry": "Eu (⊥ c)", "relative_intensity": 3, "raman_active": false, "kinetic_energy": "O 63%, H 17%", "motion": "shifts H₂O groups"}, {"frequency_cm-1": 258, "symmetry": "Au (∥ c)", "relative_intensity": 0, "raman_active": false, "kinetic_energy": "O 66%, Mn 28%"}, {"frequency_cm-1": 261, "symmetry": "Au (∥ c)", "relative_intensity": 0, "raman_active": false, "kinetic_energy": "O 53%, Mn 42%"}, {"frequency_cm-1": 262, "symmetry": "Eg", "relative_intensity": null, "raman_active": true, "kinetic_energy": "O 64%, Mn 26%", "motion": "shifts H₂O groups"}, {"frequency_cm-1": 276, "symmetry": "Ag", "relative_intensity": null, "raman_active": true, "kinetic_energy": "Mn 79%, O 20%"}, {"frequency_cm-1": 287, "symmetry": "Au (∥ c)", "relative_intensity": 0, "raman_active": false, "kinetic_energy": "O 79%, Mn 17%"}, {"frequency_cm-1": 291, "symmetry": "Eu (⊥ c)", "relative_intensity": 0, "raman_active": false, "kinetic_energy": "O 69%, H 19%", "motion": "shifts H₂O groups"}, {"frequency_cm-1": 309, "symmetry": "Eg", "relative_intensity": null, "raman_active": true, "kinetic_energy": "O 52%, Mn 30%, H 16%"}, {"frequency_cm-1": 329, "symmetry": "Eu (⊥ c)", "relative_intensity": 5, "raman_active": false, "kinetic_energy": "O 49%, H 25%, Mn 23%"}, {"frequency_cm-1": 335, "symmetry": "Ag", "relative_intensity": null, "raman_active": true, "kinetic_energy": "O 85%", "motion": "shifts H₂O groups"}, {"frequency_cm-1": 339, "symmetry": "Eg", "relative_intensity": null, "raman_active": true, "kinetic_energy": "O 55%, H 36%"}, {"frequency_cm-1": 353, "symmetry": "Eu (⊥ c)", "relative_intensity": 3, "raman_active": false, "kinetic_energy": "O 43%, Mn 38%, H 15%"}, {"frequency_cm-1": 363, "symmetry": "Eg", "relative_intensity": null, "raman_active": true, "kinetic_energy": "O 62%, H 23%"}, {"frequency_cm-1": 364, "symmetry": "Au (∥ c)", "relative_intensity": 5, "raman_active": false, "kinetic_energy": "O 41%, H 39%, Mn 19%"}, {"frequency_cm-1": 366, "symmetry": "Ag", "relative_intensity": null, "raman_active": true, "kinetic_energy": "Mn 55%, O 44%"}, {"frequency_cm-1": 378, "symmetry": "Eu (⊥ c)", "relative_intensity": 4, "raman_active": false, "kinetic_energy": "O 74%"}, {"frequency_cm-1": 386, "symmetry": "Au (∥ c)", "relative_intensity": 1, "raman_active": false, "kinetic_energy": "O 78%, H 16%", "motion": "shifts H₂O groups"}, {"frequency_cm-1": 398, "symmetry": "Au (∥ c)", "relative_intensity": 2, "raman_active": false, "kinetic_energy": "O 44%, Mn 38%, H 18%"}, {"frequency_cm-1": 405, "symmetry": "Eg", "relative_intensity": null, "raman_active": true, "kinetic_energy": "Mn 60%, O 37%"}, {"frequency_cm-1": 411, "symmetry": "Ag", "relative_intensity": null, "raman_active": true, "kinetic_energy": "O 59%, H 27%"}, {"frequency_cm-1": 428, "symmetry": "Ag", "relative_intensity": null, "raman_active": true, "kinetic_energy": "O 61%, H 27%"}, {"frequency_cm-1": 460, "symmetry": "Au (∥ c)", "relative_intensity": 0, "raman_active": false, "kinetic_energy": "O 71%, Mn 27%", "motion": "stretches Mn–O"}, {"frequency_cm-1": 460, "symmetry": "Eu (⊥ c)", "relative_intensity": 100, "raman_active": false, "kinetic_energy": "O 72%, Mn 26%", "motion": "stretches Mn–O"}, {"frequency_cm-1": 473, "symmetry": "Eg", "relative_intensity": null, "raman_active": true, "kinetic_energy": "O 85%", "motion": "stretches Mn–O"}, {"frequency_cm-1": 479, "symmetry": "Ag", "relative_intensity": null, "raman_active": true, "kinetic_energy": "O 76%, Mn 20%", "motion": "stretches Mn–O"}, {"frequency_cm-1": 495, "symmetry": "Eu (⊥ c)", "relative_intensity": 10, "raman_active": false, "kinetic_energy": "O 77%, Mn 22%", "motion": "stretches Mn–O"}, {"frequency_cm-1": 504, "symmetry": "Eg", "relative_intensity": null, "raman_active": true, "kinetic_energy": "O 87%", "motion": "stretches Mn–O"}, {"frequency_cm-1": 510, "symmetry": "Eu (⊥ c)", "relative_intensity": 41, "raman_active": false, "kinetic_energy": "O 87%", "motion": "stretches Mn–O"}, {"frequency_cm-1": 512, "symmetry": "Ag", "relative_intensity": null, "raman_active": true, "kinetic_energy": "O 96%", "motion": "stretches Mn–O"}, {"frequency_cm-1": 516, "symmetry": "Au (∥ c)", "relative_intensity": 0, "raman_active": false, "kinetic_energy": "O 96%", "motion": "stretches Mn–O"}, {"frequency_cm-1": 530, "symmetry": "Ag", "relative_intensity": null, "raman_active": true, "kinetic_energy": "O 84%, Mn 16%", "motion": "stretches Mn–O"}, {"frequency_cm-1": 531, "symmetry": "Eg", "relative_intensity": null, "raman_active": true, "kinetic_energy": "O 97%", "motion": "stretches Mn–O"}, {"frequency_cm-1": 550, "symmetry": "Eu (⊥ c)", "relative_intensity": 9, "raman_active": false, "kinetic_energy": "O 89%", "motion": "stretches Mn–O"}, {"frequency_cm-1": 551, "symmetry": "Ag", "relative_intensity": null, "raman_active": true, "kinetic_energy": "O 88%", "motion": "stretches Mn–O"}, {"frequency_cm-1": 566, "symmetry": "Au (∥ c)", "relative_intensity": 0, "raman_active": false, "kinetic_energy": "O 86%", "motion": "stretches Mn–O"}, {"frequency_cm-1": 576, "symmetry": "Eg", "relative_intensity": null, "raman_active": true, "kinetic_energy": "O 82%", "motion": "stretches Mn–O"}, {"frequency_cm-1": 599, "symmetry": "Ag", "relative_intensity": null, "raman_active": true, "kinetic_energy": "O 87%", "motion": "stretches Mn–O"}, {"frequency_cm-1": 608, "symmetry": "Eg", "relative_intensity": null, "raman_active": true, "kinetic_energy": "O 84%", "motion": "stretches Mn–O"}, {"frequency_cm-1": 611, "symmetry": "Eu (⊥ c)", "relative_intensity": 1, "raman_active": false, "kinetic_energy": "O 75%, Mn 23%", "motion": "stretches Mn–O"}, {"frequency_cm-1": 615, "symmetry": "Au (∥ c)", "relative_intensity": 2, "raman_active": false, "kinetic_energy": "O 77%", "motion": "stretches Mn–O"}, {"frequency_cm-1": 640, "symmetry": "Eu (⊥ c)", "relative_intensity": 2, "raman_active": false, "kinetic_energy": "O 97%", "motion": "stretches Mn–O"}, {"frequency_cm-1": 646, "symmetry": "Au (∥ c)", "relative_intensity": 0, "raman_active": false, "kinetic_energy": "O 69%, Mn 23%", "motion": "stretches Mn–O"}, {"frequency_cm-1": 657, "symmetry": "Au (∥ c)", "relative_intensity": 15, "raman_active": false, "kinetic_energy": "O 61%, H 27%", "motion": "stretches Mn–O"}, {"frequency_cm-1": 657, "symmetry": "Eg", "relative_intensity": null, "raman_active": true, "kinetic_energy": "O 60%, H 28%", "motion": "stretches Mn–O"}, {"frequency_cm-1": 676, "symmetry": "Eg", "relative_intensity": null, "raman_active": true, "kinetic_energy": "H 63%, O 26%", "motion": "turns H₂O groups"}, {"frequency_cm-1": 687, "symmetry": "Ag", "relative_intensity": null, "raman_active": true, "kinetic_energy": "O 83%", "motion": "stretches Mn–O"}, {"frequency_cm-1": 705, "symmetry": "Au (∥ c)", "relative_intensity": 0, "raman_active": false, "kinetic_energy": "H 61%, O 26%", "motion": "turns H₂O groups"}, {"frequency_cm-1": 722, "symmetry": "Eu (⊥ c)", "relative_intensity": 14, "raman_active": false, "kinetic_energy": "H 88%", "motion": "turns H₂O groups"}, {"frequency_cm-1": 730, "symmetry": "Au (∥ c)", "relative_intensity": 0, "raman_active": false, "kinetic_energy": "H 85%", "motion": "turns H₂O groups"}, {"frequency_cm-1": 773, "symmetry": "Ag", "relative_intensity": null, "raman_active": true, "kinetic_energy": "H 96%", "motion": "turns H₂O groups"}, {"frequency_cm-1": 847, "symmetry": "Eu (⊥ c)", "relative_intensity": 3, "raman_active": false, "kinetic_energy": "H 97%", "motion": "turns H₂O groups"}, {"frequency_cm-1": 857, "symmetry": "Eg", "relative_intensity": null, "raman_active": true, "kinetic_energy": "H 92%", "motion": "turns H₂O groups"}, {"frequency_cm-1": 945, "symmetry": "Ag", "relative_intensity": null, "raman_active": true, "kinetic_energy": "H 95%", "motion": "turns H₂O groups"}, {"frequency_cm-1": 1581, "symmetry": "Eg", "relative_intensity": null, "raman_active": true, "kinetic_energy": "H 92%", "motion": "bends H₂O groups"}, {"frequency_cm-1": 1584, "symmetry": "Eu (⊥ c)", "relative_intensity": 14, "raman_active": false, "kinetic_energy": "H 92%", "motion": "bends H₂O groups"}, {"frequency_cm-1": 1599, "symmetry": "Ag", "relative_intensity": null, "raman_active": true, "kinetic_energy": "H 92%", "motion": "bends H₂O groups"}, {"frequency_cm-1": 1608, "symmetry": "Au (∥ c)", "relative_intensity": 8, "raman_active": false, "kinetic_energy": "H 92%", "motion": "bends H₂O groups"}, {"frequency_cm-1": 3492, "symmetry": "Eu (⊥ c)", "relative_intensity": 23, "raman_active": false, "kinetic_energy": "H 95%", "motion": "stretches O–H"}, {"frequency_cm-1": 3496, "symmetry": "Eg", "relative_intensity": null, "raman_active": true, "kinetic_energy": "H 94%", "motion": "stretches O–H"}, {"frequency_cm-1": 3501, "symmetry": "Au (∥ c)", "relative_intensity": 73, "raman_active": false, "kinetic_energy": "H 94%", "motion": "stretches O–H"}, {"frequency_cm-1": 3502, "symmetry": "Ag", "relative_intensity": null, "raman_active": true, "kinetic_energy": "H 96%", "motion": "stretches O–H symmetrically"}, {"frequency_cm-1": 3539, "symmetry": "Ag", "relative_intensity": null, "raman_active": true, "kinetic_energy": "H 93%", "motion": "stretches O–H antisymmetrically"}, {"frequency_cm-1": 3548, "symmetry": "Eu (⊥ c)", "relative_intensity": 17, "raman_active": false, "kinetic_energy": "H 93%", "motion": "stretches O–H antisymmetrically"}, {"frequency_cm-1": 3568, "symmetry": "Eg", "relative_intensity": null, "raman_active": true, "kinetic_energy": "H 94%", "motion": "stretches O–H"}, {"frequency_cm-1": 3580, "symmetry": "Au (∥ c)", "relative_intensity": 6, "raman_active": false, "kinetic_energy": "H 95%", "motion": "stretches O–H"}]}, "ground_state": {"method": "r²SCAN+U+rVV10", "program": "dft", "energy_above_hull_meV_per_atom": 0, "magnetic_order": "ferromagnetic", "kind_of_order_is_decided_in_this_method": false}, "notes_on_the_results": {"notes": ["The Born charges, as means over directions and each element's atoms, are 2.58 for Zn, 3.93 for Mn, −1.81 for O and 0.63 for H. A line's dipole needn't follow from the mean Born charges, since their principal values run from 1.26 to 5.99 for Mn, from −3.28 to −0.81 for O and from 0.35 to 1.12 for H.", "The remaining notes are on the crystal's structure and ground state.", "The magnetic order is undecided, since the lowest states are too close to rank with confidence.", "The gap depends on the order: in r²SCAN+U+rVV10 and on the same k-points, another state, with opposed spins and no net moment, has a gap that is 0.07 eV wider."]}, "run_times": {"this_property": ["r²SCAN+U+rVV10 finite-difference Γ-point phonons with their ground state (40 atoms, 4×4×4 k-mesh, spin-polarised): 25 min on 16 vCPUs (Intel Xeon).", "r²SCAN+U+rVV10 single point with Berry-phase polarisation, 41 runs (40 atoms, 4×4×4 k-mesh, spin-polarised): 15 to 73 s each on 16 vCPUs, summing to 31 min.", "HSE06 single point (40 atoms, 16 k-points, spin-polarised): 24 s on 16 vCPUs (AMD EPYC).", "HSE06 DFPT permittivity and Born charges with their ground state (40 atoms, 16 k-points, further k-points of its own for the field's response, spin-polarised): 6.3 min on 32 vCPUs (Intel Xeon).", "Together these used 19 vCPU-hours."]}}